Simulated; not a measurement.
{"formula": "Ba4Pd3Si", "space_group": "Pmm2", "property": "optical response and colour of a metal", "method": {"name": "r²SCAN", "program": "dft", "known_error": "In our tests on 21 metals, its reflectance near 633 nm missed the measured one by 4 percentage points in the median, but by 19 to 28 in copper, TiN and AuAl₂, and in an earlier test by 38 in VN."}, "notes": ["The spectrum is that of independent particles, without local fields or spin–orbit coupling. The free electrons' damping isn't calculated, but taken as 0.1 eV. The transitions between bands are smeared by 0.1 eV, and their lifetimes, which would smooth peaks and dips, are left out.", "A reflectance is a flat surface's at normal incidence, and the colour is that of its mirror reflection in daylight. They and ε are means over polarisations. The film is free-standing and has that mean ε, and the sunlight is AM1.5G. The sphere is far smaller than the wavelength, and a value for a range is a mean over photon energy. The dip is the lowest clear local minimum from 390 to 750 nm, and its place is only rough.", "The lowest plasmon is taken as the first energy at which ε₁ rises through zero with an ε₂ under 2, or under 5 if that zero is sharp. The strongest peak of energy loss can lie far higher."], "values": {"unscreened_plasma_energy_of_free_electrons_eV": 2.15, "least_unscreened_plasma_energy_over_polarisations_eV": 1.14, "polarisation_of_plasmon_and_onset": "along a", "lowest_plasmon_eV": 6.59, "interband_onset_eV": null, "reflectance_percent": {"450 nm": 41, "550 nm": 43, "633 nm": 42, "650 nm": 41}, "permittivity_at_633_nm": {"ε1": 5.6, "ε2": 12}, "dip_in_reflectance": {"wavelength_nm": 480, "reflectance_percent": 39}, "interband_ε2": {"0.5 eV": 20, "0.75 eV": 18, "1 eV": 17, "1.25 eV": 16, "1.5 eV": 12, "2 eV": 13, "3 eV": 11, "5 eV": 4.1}, "colour_CIELAB": {"L*": 71, "a*": 0, "b*": 2, "C*": 2}, "sunlight_absorbed_by_an_opaque_piece_percent": 55, "daylight_through_a_10_nm_film_percent": 35, "width_of_hyperbolic_range_eV": 0.0, "absorption_of_a_small_sphere_in_water_um2_per_um3": {"400 to 700 nm": 18, "700 to 1350 nm": 7.2}, "mean_interband_ε2_from_800_to_2500_nm": 17}, "structure": {"cell": {"a": 4.655, "b": 4.704, "c": 11.577}, "sites": [["Ba", "1a", 0, 0, 0], ["Ba", "1b", 0, 0.5, 0.4941], ["Ba", "1c", 0.5, 0, 0.7103], ["Ba", "1d", 0.5, 0.5, 0.2177], ["Pd", "1a", 0, 0, 0.2907], ["Pd", "1b", 0, 0.5, 0.8218], ["Pd", "1c", 0.5, 0, 0.4237], ["Si", "1d", 0.5, 0.5, 0.8981]], "relaxed_in": "r²SCAN", "starting_structure": "a calculated one from the Alexandria database"}, "ground_state": {"method": "r²SCAN", "program": "dft", "energy_above_hull_meV_per_atom": 71, "magnetic_order": "none"}, "notes_on_the_results": {"notes": ["The free electrons' plasma energy is 2.15 eV (3.0 along a, 1.9 along b and 1.1 along c). The plasmon is given for light polarised along a, where the crystal conducts best. That polarisation's ε₁ first rises through zero at 1.91 eV, but with an ε₂ of 10 that is too damped to count as a plasmon. The lowest zero that is sharp, or has little loss, is the plasmon at 6.59 eV. By axis, the lowest plasmons are: 6.59 eV (a zero at 1.91 eV is too damped) along a, none under 8 eV (a zero at 0.55 eV is too damped) along b and 6.76 eV (a zero at 0.19 eV is too damped) along c.", "Up to 8 eV, the mean ε₂ of the transitions between bands has a local peak of 2.6 at 7.0 eV. For light polarised along a, the ε₂ of the transitions between bands is already over 1 at 0.3 eV, the lowest energy that is looked at, so no onset is given. A clear window, in which it stays under 1 just above the plasmon, is looked for only where the plasmon lies under 5 eV.", "At 633 nm, depending on the polarisation, it reflects 42% along a, 40% along b and 44% along c, a contrast of 4 points.", "The absorption of a small sphere of it in water has no strong, clear peak between 0.5 and 5 eV, but rises to 100 μm² per μm³ by 5 eV. The sphere's plasmon needs ε₁ near −3.5 and a small ε₂.", "From 0.3 eV, the lowest energy that is looked at, to 1.91 eV, ε₁ is negative for one polarisation and positive for another, and that is the widest of several such stretches. But to count as hyperbolic it has to be larger in size than ε₂ in both, and no such range is 0.05 eV wide. Within that stretch it comes nearest at 0.45 eV, where ε is −41 + 40i along a, −5.7 + 25i along b and 14 + 14i along c."]}, "run_times": {"this_property": ["r²SCAN single point with independent-particle optics (8 atoms, 252 k-points, 126-point k-mesh for the optics, 154 bands, k·p interpolation between the k-points): 2.0 min on 4 vCPUs (AMD EPYC)."]}}